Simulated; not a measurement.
{"formula": "Nb6Mo5Mn", "space_group": "Immm", "property": "magnetic ground state among collinear orders", "method": {"name": "r²SCAN", "program": "dft", "known_error": "On metals of V to Ni other than oxides and halides in our tests, it told rightly whether a magnet has a net moment or is an antiferromagnet in 82 of 96, made strong magnets' net moments 14% too large on average, and gave moments to 13 of 22 that have no magnetic order. Its competing phases and elements may have used any of our builds. Put on one zero, their energies agreed within 0.13 meV per atom in nine of ten, but about one magnetic run in fifty ended in another state."}, "notes": ["The moments are spins alone, and a site's is that within a sphere whose radius is about 0.4 of its atom's shortest bond.", "A label such as Nb1 counts that element's sites, in the structure's order.", "Plain r²SCAN's moments in the antiferromagnetic metals that we tested were about right where the measured ones are large, but 1 to 2 μB too high where those are about 2 μB or less. Plain r²SCAN also gives moments, small or large, to many metals that have no magnetic order."], "caution": "Some of these results are doubtful; see the notes after them.", "values": {"magnetic_order": "antiferromagnetic", "kind_of_order_is_decided_in_this_method": true, "net_moment_μB_per_formula_unit": 0.0, "site_moments_μB": {"Nb1": [0.25, -0.25], "Nb2": [0.11, -0.11], "Mo1": [0.07, -0.07], "Mo3": [0.11, -0.11], "Mn": [3.07, -3.07]}, "list_of_orders": [{"order": "the ground state's order (spins opposed in none of the Mn–Mn pairs at 4.53 Å, none at 6.41 Å and all at 7.85 Å)", "energy_meV_per_magnetic_atom": -58}, {"order": "spins opposed in all of the Mn–Mn pairs at 4.53 Å, none at 6.41 Å and half at 7.85 Å", "energy_meV_per_magnetic_atom": -49}, {"order": "spins opposed in none of the Mn–Mn pairs at 4.53 Å, all at 6.41 Å and half at 7.85 Å", "energy_meV_per_magnetic_atom": -25}, {"order": "parallel spins", "energy_meV_per_magnetic_atom": 0}]}, "structure": {"cell": {"a": 4.531, "b": 6.42, "c": 13.65}, "sites": [["Nb", "4g", 0, 0.2467, 0], ["Nb", "8l", 0, 0.2517, 0.3321], ["Mo", "2b", 0, 0.5, 0.5], ["Mo", "4i", 0, 0, 0.1672], ["Mo", "4j", 0.5, 0, 0.3372], ["Mn", "2c", 0.5, 0.5, 0]], "relaxed_in": "r²SCAN", "starting_structure": "a calculated one from the Alexandria database"}, "ground_state": {"method": "r²SCAN", "program": "dft", "energy_above_hull_meV_per_atom": 26}, "notes_on_the_results": {"notes": ["By their coarse meshes of k-points, the list's energies can be several meV off.", "Spins are parallel out to 7.86 Å, and opposed in all of the Mn–Mn pairs at 7.87 Å and in none at 9.06 Å. The spins form alternating (001) layers, 6.8 Å apart.", "This is the lowest state found from ten collinear starts. The list's distances and energies, per Mn, are from rougher runs with fewer k-points, on the structure relaxed from parallel spins. With the two compared states relaxed and with the full k-points, this state lies 56 meV per Mn below parallel spins. The list leaves out further states, from +26 up."]}}